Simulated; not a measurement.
{"formula": "ScMg14Zr", "space_group": "P4/mmm", "property": "relaxed structure and formation energy", "method": {"name": "r²SCAN", "program": "dft", "known_error": "On alloys and other crystals with few anions or none in our tests, it missed measured formation enthalpies by 0.05 eV per atom and volumes by 1.5% on average. Its competing phases and elements may have used any of our builds. Put on one zero, their energies agreed within 0.13 meV per atom in nine of ten, but about one magnetic run in fifty ended in another state."}, "notes": ["The hull is built from a list of measured and predicted phases of these elements, in the same method. Most of those were relaxed by a learned potential and then loosely by DFT, which in a few left the potential's cell as it was.", "In our tests the cohesive energies of 22 transition metals missed by 0.4 eV per atom on average, and a compound carries its elements' errors in proportion.", "The states at the Fermi level are averaged over about 0.1 eV.", "A label such as Mg1 counts that element's sites, in the structure's order.", "The formation energy is relative to hcp Sc (ferromagnetic in r²SCAN, unlike the real metal; the moments lower that metal by about 40 meV per Sc atom), hcp Mg and ω-Zr (lower in r²SCAN than its usual form).", "Our list of phases has no other structure of this formula, so none was compared."], "values": {"formation_energy_eV_per_atom": 0.017, "energy_above_hull_meV_per_atom": 31, "cohesive_energy_eV_per_atom": 2.09, "band_gap_eV": 0.0, "states_at_fermi_level_per_eV_per_atom": 0.54, "unenhanced_sommerfeld_coefficient_mJ_per_K2_per_mol_of_atoms": 1.28, "density_g_per_cm3": 2.21, "volume_Å3_per_atom": 22.36, "magnetic_order": "none", "kind_of_order_is_decided_in_this_method": false, "list_of_orders": [{"order": "Sc opposed to Zr (spins opposed in all of the Sc–Zr pairs at 4.45 Å, none of the Zr–Zr pairs at 6.30 Å and none of the Sc–Sc pairs at 9.12 Å) (0.4 μB on Sc and 0.7 μB on Zr)", "energy_meV_per_magnetic_atom": -21}, {"order": "spins opposed in all of the Sc–Zr pairs at 4.45 Å, none of the Zr–Zr pairs at 6.30 Å and all of the Sc–Sc pairs at 9.12 Å (0.4 μB on Sc and 0.7 μB on Zr)", "energy_meV_per_magnetic_atom": -21}, {"order": "spins opposed in all of the Zr–Zr pairs at 6.30 Å (0.6 μB on Zr)", "energy_meV_per_magnetic_atom": -14.9}, {"order": "no moments", "energy_meV_per_magnetic_atom": 0}], "dimensions_of_bonding": 3, "is_polar": false, "nearest_neighbours_Å": {"Mg–Mg": 3.05, "Mg–Zr": 3.08, "Sc–Mg": 3.11}, "neighbours": {"Sc": "12 Mg (8 at 3.11 and 4 at 3.41 Å)", "Mg1, Mg2 and Mg3": "12 Mg at 3.05 to 3.41 Å", "Mg4": "8 Mg at 3.10 Å, 2 Sc at 3.41 Å and 2 Zr at 3.41 Å", "Mg5": "10 Mg at 3.05 to 3.44 Å, 1 Zr at 3.08 Å and 1 Sc at 3.11 Å", "Zr": "12 Mg (8 at 3.08 and 4 at 3.41 Å)"}, "lowest_mixture_of_other_formulas": [{"formula": "Mg", "share_of_atoms": 0.75}, {"formula": "ScMg2Zr", "space_group": "P4mm", "share_of_atoms": 0.25, "formation_energy_eV_per_atom": -0.057, "structure_is_from": "Alexandria"}], "energy_above_that_mixture_meV_per_atom": 31}, "structure": {"cell": {"a": 6.825, "c": 7.68}, "sites": [["Sc", "1a", 0, 0, 0], ["Mg", "1b", 0, 0, 0.5], ["Mg", "1d", 0.5, 0.5, 0.5], ["Mg", "2e", 0, 0.5, 0.5], ["Mg", "2f", 0, 0.5, 0], ["Mg", "8r", 0.2522, 0.2522, 0.2528], ["Zr", "1c", 0.5, 0.5, 0]], "relaxed_in": "r²SCAN", "before_relaxation": {"source": "a calculated one from the Alexandria database", "space_group": "P4/mmm", "cell": {"a": 6.711, "c": 8.046}, "sites": [["Sc", "1a", 0, 0, 0], ["Mg", "1b", 0, 0, 0.5], ["Mg", "1d", 0.5, 0.5, 0.5], ["Mg", "2e", 0, 0.5, 0.5], ["Mg", "2f", 0, 0.5, 0], ["Mg", "8r", 0.2531, 0.2531, 0.2503], ["Zr", "1c", 0.5, 0.5, 0]]}}, "notes_on_the_results": {"notes": ["DFT reaches this structure both by itself and after a learned potential has taken the relaxation's first steps. No distortion of lower symmetry was looked for, except any that an order of spins or orbitals brings, so the crystal may be unstable against one.", "This is the lowest state found from seven collinear starts. The list's distances and energies, per Zr, are from rougher runs with fewer k-points, on the structure relaxed from parallel spins. With the two compared states relaxed and with the full k-points, this state lies 92 meV per Zr below parallel spins. The list leaves out further states, from −4.3 up.", "Without a learned potential's first steps, moments of up to 0.37 μB survive, but gain under 1 meV per atom."]}, "run_times": {"relaxation_and_ground_state": ["The learned potential PET-MAD, first guess at the structure, which DFT may not use (16 atoms): 16 s on 4 vCPUs (AMD EPYC).", "r²SCAN single point, 12 runs (16 atoms): from 9 s (100 k-points, light settings) to 25 s (36 k-points, spin-polarised) on 4 vCPUs (AMD EPYC), summing to 3.5 min.", "r²SCAN single point, 21 runs: from 10 s (16 atoms, 150 k-points, spin-polarised, light settings) to 2.0 min (32 atoms, 300 k-points, spin-polarised) on 16 vCPUs, summing to 13 min.", "r²SCAN relaxation, 8 runs: from 16 s (16 atoms, 96 k-points, 8 steps) to 50 s (16 atoms, 648 k-points, 10 steps) on 16 vCPUs (AMD EPYC), summing to 3.6 min.", "r²SCAN relaxation, 2 runs (spin-polarised): 6.2 min (16 atoms, 100 k-points, 6 steps) and 15 min (32 atoms, 50 k-points, 4 steps) on 16 vCPUs (AMD EPYC).", "r²SCAN single point, 4 runs (spin-polarised): from 58 s (32 atoms, 75 k-points, light settings) to 6.0 min (16 atoms, 640 k-points) on 16 vCPUs (AMD EPYC), summing to 14 min.", "r²SCAN single point, 2 runs (32 atoms, 324 k-points, spin-polarised): 9.0 to 9.3 min each on 32 vCPUs (AMD EPYC).", "r²SCAN single point with band energies (16 atoms, 128 k-points, bands at 88 k-points): 13 s on 16 vCPUs (AMD EPYC).", "Together these used 24 vCPU-hours."]}}